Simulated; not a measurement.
{"formula": "SnTe", "space_group": "Fm-3m", "property": "the elastic constants, and the bulk, shear and Young's moduli, in a hybrid", "method": {"name": "small strains in a hybrid, starting from the crystal as relaxed in HSEsol", "program": "dft", "run_in": "HSEsol", "as_run": ["The DFT code strained the relaxed crystal in HSEsol. Its stresses aren't corrected for its coarse k-mesh, since r²SCAN's gap is so narrow that a strain may close it."], "in_general": "The crystal is strained slightly along each independent direction, in the hybrid that relaxed it and its own magnetic order. Each cell's atoms are relaxed on a coarse k-mesh, and r²SCAN's change of stress on a fine one corrects for that, except in a magnetic or correlated insulator, or where a strain nearly closes r²SCAN's gap. The moduli are Hill's means at 0 K. The DFT code relaxes the crystal and each strained cell's atoms, and gives the stresses. Our own scripts combine them and fit the constants."}, "caution": "Some of these results are doubtful; see the notes after them.", "structure": {"cell": {"a": 6.285}, "sites": [["Sn", "4a", 0, 0, 0], ["Te", "4b", 0.5, 0.5, 0.5]], "relaxed_in": "HSEsol", "starting_structure": "a measured one from the Crystallography Open Database"}, "values": {"bulk_modulus_in_GPa": 47, "shear_modulus_in_GPa": 33, "Young's_modulus_in_GPa": 80}, "notes_on_the_results": {"notes": ["The DFT code strained the relaxed crystal in HSEsol. Its stresses aren't corrected for its coarse k-mesh, since r²SCAN's gap is so narrow that a strain may close it.", "Elastic constants in GPa (atoms relaxed under strains of about 1%): C₁₁ = 142, C₁₂ = −0.1, C₄₄ = 18.3.", "A polycrystal, by Hill's mean: bulk modulus 47.3 GPa, shear modulus 32.7 GPa, Young's modulus 79.8 GPa, Poisson's ratio 0.22. The crystal is so anisotropic that the mean is only a rough guide, since Reuss's and Voigt's bounds put the shear modulus between 26.0 and 39.4 GPa."]}, "run_times": {"this_calculation": ["r²SCAN relaxation in a fixed cell for the elastic constants (2 atoms, 19×19×19 k-mesh, 1 step): 19 s on 4 vCPUs (AMD EPYC).", "r²SCAN relaxation in a fixed cell for the elastic constants, 2 runs (2 atoms, 19×19×19 k-mesh, 1 step): 8 to 19 s each on 16 vCPUs (AMD EPYC).", "HSEsol relaxation in a fixed cell for the elastic constants, 3 runs (2 atoms, 5×5×5 k-mesh, 1 step): 7 to 13 s each on 16 vCPUs, summing to 28 s.", "Together these used 16 vCPU-minutes."]}}